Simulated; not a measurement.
{"formula": "Ca3Pd2Ag", "space_group": "P4/mmm", "property": "electric field gradients and quadrupole couplings", "method": {"name": "r²SCAN", "program": "dft", "known_error": "In our tests on 74 crystals, 83 quadrupole couplings of various elements lay typically 10% from the measured ones, and within 25% four times in five, though small ones can be far off."}, "notes": ["The gradients are for atoms at rest. Vzz is the tensor's principal value of largest size. A coupling is the size of eQVzz/h, for the isotope's tabulated quadrupole moment Q (Stone, IAEA, INDC(NDS)-0833, 2021). A site's number counts its element's sites in the structure's order."], "caution": "Some of these results are doubtful; see the notes after them.", "structure": {"cell": {"a": 3.56, "c": 10.734}, "sites": [["Ca", "1a", 0, 0, 0], ["Ca", "2g", 0, 0, 0.3183], ["Pd", "2h", 0.5, 0.5, 0.1606], ["Ag", "1d", 0.5, 0.5, 0.5]], "relaxed_in": "r²SCAN", "starting_structure": "a calculated one from the Alexandria database"}, "values": {"sites": {"Ca1": {"Vzz_1e21_V_per_m2": 0.4, "asymmetry": 0.0, "Vzz_axis": "along c (towards a neighbouring Ca)", "isotope": "43Ca", "quadrupole_coupling_size_MHz": 0.392, "highest_NQR_line_MHz": 0.084}, "Ca2": {"Vzz_1e21_V_per_m2": -0.04, "asymmetry": 0.0, "Vzz_axis": "along c", "isotope": "43Ca", "quadrupole_coupling_size_MHz": 0.041, "highest_NQR_line_MHz": 0.009}, "Pd": {"Vzz_1e21_V_per_m2": null}, "Ag": {"Vzz_1e21_V_per_m2": null}}}, "ground_state": {"method": "r²SCAN", "program": "dft", "energy_above_hull_meV_per_atom": 20, "magnetic_order": "none"}, "notes_on_the_results": {"notes": ["In 10²¹ V/m², Vzz comes out as +0.23 (asymmetry 0.00) at Pd and +0.38 (asymmetry 0.00) at Ag. That isn't given as a value, since it changes much with the k-points.", "At Ca2, a coarser mesh of k-points changes the gradient by 34%."]}, "run_times": {"this_property": ["r²SCAN single point with electric field gradients (6 atoms, 2,890 k-points): 12 s on 16 vCPUs (AMD EPYC).", "r²SCAN single point with electric field gradients (6 atoms, 1,296 k-points): 16 s on 4 vCPUs (AMD EPYC).", "Together these used 4.3 vCPU-minutes."]}}